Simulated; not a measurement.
{"formula": "Sc4PdGa12", "space_group": "Im-3m", "property": "plasma frequency and Fermi velocity", "method": {"name": "r²SCAN", "program": "The DFT code and BoltzTraP2 26.3.1", "known_error": "In our tests on 28 metals, its plasma frequencies missed the measured ones by 13% in the median and were mostly too high, most of all in the magnets Fe and FeSn, at 1.7 and 2.6 times the measured."}, "notes": ["BoltzTraP2 interpolated the bands from 3276 irreducible k-points. The sums over the Fermi surface are at 300 K, without spin–orbit coupling. The plasma frequency is Drude's, unscreened. All electrons are taken to have one mean free path λ, which isn't calculated. Correlations that make electrons heavier are left out."], "structure": {"cell": {"a": 8.329}, "sites": [["Sc", "8c", 0.25, 0.25, 0.25], ["Pd", "2a", 0, 0, 0], ["Ga", "12d", 0.25, 0, 0.5], ["Ga", "12e", 0.2963, 0, 0]], "relaxed_in": "r²SCAN", "starting_structure": "a calculated one from the Alexandria database"}, "values": {"plasma_frequency_eV": 3.36, "rms_fermi_velocity_1e5_m_per_s": 5.74, "resistivity_times_mean_free_path_1e-16_ohm_m2": 27.2}, "ground_state": {"method": "r²SCAN", "program": "dft", "energy_above_hull_meV_per_atom": 3, "magnetic_order": "none"}, "notes_on_the_results": {"notes": ["On their own k-mesh, these sums have 0.22 states per eV and atom at the Fermi level."]}, "run_times": {"this_property": ["r²SCAN single point with band energies (17 atoms, 6×6×6 k-mesh, bands at 20 k-points): 20 s on 4 vCPUs (AMD EPYC).", "r²SCAN single point with band energies, 13 runs (17 atoms, 6×6×6 k-mesh): from 8 s (bands at 35 k-points) to 87 s (bands at 1,638 k-points) on 16 vCPUs, summing to 7.6 min.", "BoltzTraP2, band interpolation and Boltzmann transport, 6 runs (17 atoms, 7 bands): from 3 s (20 irreducible k-points) to 29 s (1,240 irreducible k-points) on 4 vCPUs (AMD EPYC), summing to 60 s.", "BoltzTraP2, band interpolation and Boltzmann transport (17 atoms, 7 bands, 3,276 irreducible k-points): 2.0 min on 32 vCPUs (Intel Xeon).", "Together these used 3.2 vCPU-hours."]}}